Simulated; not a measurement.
{"formula": "ScTi3Pd6", "space_group": "P2_1/m", "property": "magnetic ground state among collinear orders", "method": {"name": "r²SCAN", "program": "dft", "known_error": "On metals with no moment on V to Ni or in an f shell in our tests, it told rightly whether a magnet has a net moment or is an antiferromagnet in 4 of 7, gave moments to 7 of 18 that have no magnetic order, and made weak magnets' moments several times too large. Its competing phases and elements may have used any of our builds. Put on one zero, their energies agreed within 0.13 meV per atom in nine of ten, but about one magnetic run in fifty ended in another state."}, "notes": ["The moments are spins alone, and a site's is that within a sphere whose radius is about 0.4 of its atom's shortest bond.", "A label such as Ti1 counts that element's sites, in the structure's order.", "r²SCAN can give a metal moments that are too large, or that the real one lacks, and can choose the wrong order."], "caution": "Some of these results are doubtful; see the notes after them.", "structure": {"cell": {"a": 8.683, "b": 3.988, "c": 9.032, "beta": 92.44}, "sites": [["Sc", "2e", 0.0633, 0.25, 0.3771], ["Ti", "2e", 0.2472, 0.25, 0.0185], ["Ti", "2e", 0.4417, 0.25, 0.6019], ["Ti", "2e", 0.6571, 0.25, 0.1977], ["Pd", "2e", 0.1506, 0.25, 0.7051], ["Pd", "2e", 0.3707, 0.25, 0.3032], ["Pd", "2e", 0.5389, 0.25, 0.9023], ["Pd", "2e", 0.7482, 0.25, 0.4968], ["Pd", "2e", 0.8392, 0.25, 0.802], ["Pd", "2e", 0.941, 0.25, 0.0928]], "relaxed_in": "r²SCAN", "starting_structure": "a calculated one from the Alexandria database"}, "values": {"magnetic_order": "antiferromagnetic", "kind_of_order_is_decided_in_this_method": false, "net_moment_μB_per_formula_unit": 0.0, "site_moments_μB": {"Ti1": [0.27, -0.27], "Ti2": [0.61, -0.61], "Ti3": [0.71, -0.71]}, "list_of_orders": [{"order": "the ground state's order (spins opposed in none of the Ti2–Ti3 pairs at 2.85 Å, none of the Ti2–Ti2 pairs at 2.92 Å, none of the Ti1–Ti3 pairs at 3.85 Å and all of the Ti1–Ti1 pairs at 4.73 Å)", "energy_meV_per_magnetic_atom": -1.8}, {"order": "parallel spins", "energy_meV_per_magnetic_atom": 0}, {"order": "spins opposed in none of the Ti2–Ti3 pairs at 2.85 Å, none of the Ti2–Ti2 pairs at 2.92 Å, all of the Ti1–Ti3 pairs at 3.85 Å and none of the Ti1–Ti1 pairs at 4.73 Å", "energy_meV_per_magnetic_atom": 0.0}, {"order": "spins opposed in all of the Ti2–Ti3 pairs at 2.85 Å, none of the Ti2–Ti2 pairs at 2.92 Å, all of the Ti1–Ti3 pairs at 3.85 Å and all of the Ti1–Ti1 pairs at 4.73 Å", "energy_meV_per_magnetic_atom": 27}]}, "ground_state": {"method": "r²SCAN", "program": "dft", "energy_above_hull_meV_per_atom": 27}, "notes_on_the_results": {"notes": ["By their coarse meshes of k-points, the list's energies can be several meV off.", "The magnetic order is undecided, since the lowest states are too close to rank with confidence. One of them has a net moment of 2.0 μB per formula unit, and the values are for another. Spins are parallel out to 6.89 Å, and opposed in all of the Ti3–Ti3 pairs at 7.35 Å and in none at 7.43 Å. That leaves out the Ti atoms with smaller moments.", "This is the lowest state found from 22 collinear starts. The list's distances and energies, per magnetic atom, are from rougher runs with fewer k-points, on the structure relaxed from parallel spins. With the full k-points, and relaxed only where that promised a gain, this state lies 1.2 meV per magnetic atom below parallel spins. Relaxing this order promised next to no gain, so its structure is the one to which the parallel start relaxed. The list leaves out further states, from +0.6 up. The atoms that count as magnetic here are 2/3 of the Ti."]}}